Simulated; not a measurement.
{"series": "Wet etching by water, with 3 further water molecules: Si(OSiH₃)₂R–OSiH₃", "what_changes": "the group R on the centre", "about": "These values are gathered from the members' own records, and the series may have further members that aren't given here. A pair of members is compared in the methods that have both. The methods disagree on it if two put it in opposite orders, each by more than any stated margin, and it's otherwise too close to tell if one is within that margin. Signs are counted likewise. A percentage is null where the mean size is within the margin. Agreement between methods doesn't show that they're right.", "quantities": [{"quantity": "the free-energy barrier at 25 °C, in kJ/mol, as the largest rise from the separate reactants, their complex or an intermediate", "methods_and_checks": ["Each cluster is a free molecule, whose name gives the bond that breaks after a dash, or as atoms 1 and 2 of its SMILES, and one step's rate isn't a film's etch rate. The functionals' values are def2-TZVPD single points by PySCF 2.15.1, in SMD water unless another continuum is named, on B3LYP-D4's structures, which a learned potential proposed, and with B3LYP-D4's vibrations. Any CCSD(T) is Psi4 1.11's DLPNO, with MP2's correction to the basis limit and ωB97M-V's solvation. The separate reactants are the cluster alone, and the etchant with its waters, each at 1 mol/L but for water, which is pure. Every method's barrier is along the path whose top is the lowest found by ωB97M-V, though it may start from a minimum beside that path, and every method's highest free energy is on that same path, which needn't be the lowest by the other methods. These calculations missed their check against measurements. ωB97M-V's barriers are 13 kJ/mol (17%) off on average for molecules in water, and order 49 of 53 clearly different pairs rightly, but its differences are about as far off as the measured ones are large. Against films' etch rates it's 27 kJ/mol (30%) off for Si, Ge and their compounds, and 44 (54%) too low for metals' oxides. It orders only 24 of 35 clear pairs of films rightly, and wrongly makes nitride faster than silica in dilute HF, and Ge slower than Si in H₂O₂."], "members": [{"member": "Si(OSiH₃)₂(OH)–OSiH₃", "note": "Associative.", "ωB97M-V": 82.1, "PBE0-D3(BJ)": 79.7, "r²SCAN-D4": 72.4, "LC-ωPBE-D3(BJ)": 82.1, "CCSD(T)": 94.1, "ωB97M-V in C-PCM": 89.0}, {"member": "Si(OSiH₃)₂(O⁻)–OSiH₃", "note": "Associative. Its record lists a doubt.", "ωB97M-V": 68.5, "PBE0-D3(BJ)": 77.6, "r²SCAN-D4": 69.1, "LC-ωPBE-D3(BJ)": 74.7, "ωB97M-V in C-PCM": 66.2}, {"member": "Si(OSiH₃)₂F–OSiH₃", "note": "Associative.", "ωB97M-V": 63.9, "PBE0-D3(BJ)": 62.0, "r²SCAN-D4": 52.1, "LC-ωPBE-D3(BJ)": 61.6, "CCSD(T)": 82.6, "ωB97M-V in C-PCM": 77.3}, {"member": "Si(OSiH₃)₂Cl–OSiH₃", "note": "Associative.", "ωB97M-V": 67.0, "PBE0-D3(BJ)": 64.5, "r²SCAN-D4": 58.6, "LC-ωPBE-D3(BJ)": 64.5, "ωB97M-V in C-PCM": 74.5}, {"member": "SiH(OSiH₃)₂–OSiH₃", "note": "Associative.", "ωB97M-V": 86.0, "PBE0-D3(BJ)": 80.3, "r²SCAN-D4": 72.0, "LC-ωPBE-D3(BJ)": 85.5, "ωB97M-V in C-PCM": 93.9}, {"member": "Si(OSiH₃)₂(CH₃)–OSiH₃", "note": "Associative.", "ωB97M-V": 113.4, "PBE0-D3(BJ)": 110.1, "r²SCAN-D4": 98.5, "LC-ωPBE-D3(BJ)": 112.1, "CCSD(T)": 128.6, "ωB97M-V in C-PCM": 123.5}, {"member": "Si(OSiH₃)₂(NH₂)–OSiH₃", "note": "Associative.", "ωB97M-V": 83.4, "PBE0-D3(BJ)": 74.9, "r²SCAN-D4": 73.4, "LC-ωPBE-D3(BJ)": 79.4, "ωB97M-V in C-PCM": 91.4}, {"member": "Si(OSiH₃)₂(OCH₃)–OSiH₃", "note": "Associative.", "ωB97M-V": 84.3, "PBE0-D3(BJ)": 82.9, "r²SCAN-D4": 72.7, "LC-ωPBE-D3(BJ)": 84.5, "ωB97M-V in C-PCM": 91.8}, {"member": "Si(OPO(OH)₂)(OSiH₃)₂–OSiH₃", "note": "Associative.", "ωB97M-V": 60.6, "PBE0-D3(BJ)": 69.1, "r²SCAN-D4": 68.9, "LC-ωPBE-D3(BJ)": 63.7, "ωB97M-V in C-PCM": 64.5}, {"member": "Si(OSiH₃)₂(SiH₃)–OSiH₃", "note": "Associative.", "ωB97M-V": 96.6, "PBE0-D3(BJ)": 91.2, "r²SCAN-D4": 81.8, "LC-ωPBE-D3(BJ)": 94.5, "ωB97M-V in C-PCM": 107.4}], "agreement": {"margin": 4.0, "all methods": {"on_each_member's_sign": {"agree": 10, "disagree": 0}, "on_each_pair's_order": {"agree": 26, "disagree": 4, "too_close_to_tell": 15}}, "PBE0-D3(BJ) against ωB97M-V": {"on_each_member's_sign": {"agree": 10, "disagree": 0}, "on_each_pair's_order": {"agree": 32, "disagree": 1, "too_close_to_tell": 12}, "mean_difference": -1.35, "mean_absolute_difference_as_percent_of_the_mean_size": 6.0, "mean_absolute_difference_in_changes_between_members_as_percent_of_their_mean_size": 33.3}, "r²SCAN-D4 against ωB97M-V": {"on_each_member's_sign": {"agree": 10, "disagree": 0}, "on_each_pair's_order": {"agree": 28, "disagree": 1, "too_close_to_tell": 16}, "mean_difference": -8.63, "mean_absolute_difference_as_percent_of_the_mean_size": 12.9, "mean_absolute_difference_in_changes_between_members_as_percent_of_their_mean_size": 41.6}, "LC-ωPBE-D3(BJ) against ωB97M-V": {"on_each_member's_sign": {"agree": 10, "disagree": 0}, "on_each_pair's_order": {"agree": 35, "disagree": 0, "too_close_to_tell": 10}, "mean_difference": -0.32, "mean_absolute_difference_as_percent_of_the_mean_size": 2.8, "mean_absolute_difference_in_changes_between_members_as_percent_of_their_mean_size": 17.8}, "ωB97M-V in C-PCM against ωB97M-V": {"on_each_member's_sign": {"agree": 10, "disagree": 0}, "on_each_pair's_order": {"agree": 34, "disagree": 1, "too_close_to_tell": 10}, "mean_difference": 7.37, "mean_absolute_difference_as_percent_of_the_mean_size": 9.7, "mean_absolute_difference_in_changes_between_members_as_percent_of_their_mean_size": 24.5}, "CCSD(T) against ωB97M-V": {"on_each_member's_sign": {"agree": 3, "disagree": 0}, "on_each_pair's_order": {"agree": 3, "disagree": 0}, "mean_difference": 15.3, "mean_absolute_difference_as_percent_of_the_mean_size": 17.7, "mean_absolute_difference_in_changes_between_members_as_percent_of_their_mean_size": 13.5}}}, {"quantity": "the path's highest free energy above the separate reactants at 25 °C, in kJ/mol", "methods_and_checks": ["Each cluster is a free molecule, whose name gives the bond that breaks after a dash, or as atoms 1 and 2 of its SMILES, and one step's rate isn't a film's etch rate. The functionals' values are def2-TZVPD single points by PySCF 2.15.1, in SMD water unless another continuum is named, on B3LYP-D4's structures, which a learned potential proposed, and with B3LYP-D4's vibrations. Any CCSD(T) is Psi4 1.11's DLPNO, with MP2's correction to the basis limit and ωB97M-V's solvation. The separate reactants are the cluster alone, and the etchant with its waters, each at 1 mol/L but for water, which is pure. Every method's barrier is along the path whose top is the lowest found by ωB97M-V, though it may start from a minimum beside that path, and every method's highest free energy is on that same path, which needn't be the lowest by the other methods. These calculations missed their check against measurements. ωB97M-V's barriers are 13 kJ/mol (17%) off on average for molecules in water, and order 49 of 53 clearly different pairs rightly, but its differences are about as far off as the measured ones are large. Against films' etch rates it's 27 kJ/mol (30%) off for Si, Ge and their compounds, and 44 (54%) too low for metals' oxides. It orders only 24 of 35 clear pairs of films rightly, and wrongly makes nitride faster than silica in dilute HF, and Ge slower than Si in H₂O₂."], "members": [{"member": "Si(OSiH₃)₂(OH)–OSiH₃", "ωB97M-V": 82.1, "PBE0-D3(BJ)": 79.7, "r²SCAN-D4": 72.4, "LC-ωPBE-D3(BJ)": 82.1, "CCSD(T)": 94.1, "ωB97M-V in C-PCM": 89.0}, {"member": "Si(OSiH₃)₂(O⁻)–OSiH₃", "ωB97M-V": 49.4, "PBE0-D3(BJ)": 51.9, "r²SCAN-D4": 43.3, "LC-ωPBE-D3(BJ)": 51.3, "ωB97M-V in C-PCM": 40.2}, {"member": "Si(OSiH₃)₂F–OSiH₃", "ωB97M-V": 63.9, "PBE0-D3(BJ)": 62.0, "r²SCAN-D4": 52.1, "LC-ωPBE-D3(BJ)": 61.6, "CCSD(T)": 82.6, "ωB97M-V in C-PCM": 77.3}, {"member": "Si(OSiH₃)₂Cl–OSiH₃", "ωB97M-V": 67.0, "PBE0-D3(BJ)": 64.5, "r²SCAN-D4": 58.6, "LC-ωPBE-D3(BJ)": 64.5, "ωB97M-V in C-PCM": 74.5}, {"member": "SiH(OSiH₃)₂–OSiH₃", "ωB97M-V": 86.0, "PBE0-D3(BJ)": 80.3, "r²SCAN-D4": 72.0, "LC-ωPBE-D3(BJ)": 85.5, "ωB97M-V in C-PCM": 93.9}, {"member": "Si(OSiH₃)₂(CH₃)–OSiH₃", "ωB97M-V": 113.4, "PBE0-D3(BJ)": 110.1, "r²SCAN-D4": 98.5, "LC-ωPBE-D3(BJ)": 112.1, "CCSD(T)": 128.6, "ωB97M-V in C-PCM": 123.5}, {"member": "Si(OSiH₃)₂(NH₂)–OSiH₃", "ωB97M-V": 83.4, "PBE0-D3(BJ)": 74.9, "r²SCAN-D4": 64.3, "LC-ωPBE-D3(BJ)": 79.4, "ωB97M-V in C-PCM": 91.4}, {"member": "Si(OSiH₃)₂(OCH₃)–OSiH₃", "ωB97M-V": 84.3, "PBE0-D3(BJ)": 82.9, "r²SCAN-D4": 72.7, "LC-ωPBE-D3(BJ)": 84.5, "ωB97M-V in C-PCM": 91.8}, {"member": "Si(OPO(OH)₂)(OSiH₃)₂–OSiH₃", "ωB97M-V": 42.7, "PBE0-D3(BJ)": 41.3, "r²SCAN-D4": 38.3, "LC-ωPBE-D3(BJ)": 43.0, "ωB97M-V in C-PCM": 45.0}, {"member": "Si(OSiH₃)₂(SiH₃)–OSiH₃", "ωB97M-V": 96.6, "PBE0-D3(BJ)": 91.2, "r²SCAN-D4": 81.8, "LC-ωPBE-D3(BJ)": 94.5, "ωB97M-V in C-PCM": 107.4}], "agreement": {"margin": 4.0, "all methods": {"on_each_member's_sign": {"agree": 10, "disagree": 0}, "on_each_pair's_order": {"agree": 37, "disagree": 1, "too_close_to_tell": 7}}, "PBE0-D3(BJ) against ωB97M-V": {"on_each_member's_sign": {"agree": 10, "disagree": 0}, "on_each_pair's_order": {"agree": 38, "disagree": 0, "too_close_to_tell": 7}, "mean_difference": -3.0, "mean_absolute_difference_as_percent_of_the_mean_size": 4.6, "mean_absolute_difference_in_changes_between_members_as_percent_of_their_mean_size": 13.6}, "r²SCAN-D4 against ωB97M-V": {"on_each_member's_sign": {"agree": 10, "disagree": 0}, "on_each_pair's_order": {"agree": 38, "disagree": 0, "too_close_to_tell": 7}, "mean_difference": -11.5, "mean_absolute_difference_as_percent_of_the_mean_size": 14.9, "mean_absolute_difference_in_changes_between_members_as_percent_of_their_mean_size": 21.1}, "LC-ωPBE-D3(BJ) against ωB97M-V": {"on_each_member's_sign": {"agree": 10, "disagree": 0}, "on_each_pair's_order": {"agree": 38, "disagree": 0, "too_close_to_tell": 7}, "mean_difference": -1.03, "mean_absolute_difference_as_percent_of_the_mean_size": 2.0, "mean_absolute_difference_in_changes_between_members_as_percent_of_their_mean_size": 8.2}, "ωB97M-V in C-PCM against ωB97M-V": {"on_each_member's_sign": {"agree": 10, "disagree": 0}, "on_each_pair's_order": {"agree": 37, "disagree": 1, "too_close_to_tell": 7}, "mean_difference": 6.52, "mean_absolute_difference_as_percent_of_the_mean_size": 10.9, "mean_absolute_difference_in_changes_between_members_as_percent_of_their_mean_size": 24.8}, "CCSD(T) against ωB97M-V": {"on_each_member's_sign": {"agree": 3, "disagree": 0}, "on_each_pair's_order": {"agree": 3, "disagree": 0}, "mean_difference": 15.3, "mean_absolute_difference_as_percent_of_the_mean_size": 17.7, "mean_absolute_difference_in_changes_between_members_as_percent_of_their_mean_size": 13.5}}}, {"quantity": "the free energy of the whole reaction with the neutral reagent, between separate molecules with no explicit water at 25 °C, in kJ/mol", "methods_and_checks": ["Each cluster is a free molecule, whose name gives the bond that breaks after a dash, or as atoms 1 and 2 of its SMILES, and one step's rate isn't a film's etch rate. The functionals' values are def2-TZVPD single points by PySCF 2.15.1, in SMD water unless another continuum is named, on B3LYP-D4's structures, which a learned potential proposed, and with B3LYP-D4's vibrations. Any CCSD(T) is Psi4 1.11's DLPNO, with MP2's correction to the basis limit and ωB97M-V's solvation. The separate reactants are the cluster alone, and the etchant with its waters, each at 1 mol/L but for water, which is pure.", "Against eight measured equilibria, ωB97M-V's net reactions are 28 kJ/mol (109%) too favourable for the four in which HF replaces a borate's OH, and 6 (47%) off on average for the rest."], "members": [{"member": "Si(OSiH₃)₂(OH)–OSiH₃", "ωB97M-V": 3.9, "PBE0-D3(BJ)": 5.3, "r²SCAN-D4": 3.0, "LC-ωPBE-D3(BJ)": 7.3, "CCSD(T)": 6.0, "ωB97M-V in C-PCM": 4.2}, {"member": "Si(OSiH₃)₂(O⁻)–OSiH₃", "ωB97M-V": 8.6, "PBE0-D3(BJ)": 9.4, "r²SCAN-D4": 8.2, "LC-ωPBE-D3(BJ)": 11.1, "CCSD(T)": 9.6, "ωB97M-V in C-PCM": 9.8}, {"member": "Si(OSiH₃)₂F–OSiH₃", "ωB97M-V": 5.2, "PBE0-D3(BJ)": 6.0, "r²SCAN-D4": 4.6, "LC-ωPBE-D3(BJ)": 7.8, "CCSD(T)": 7.5, "ωB97M-V in C-PCM": 6.1}, {"member": "Si(OSiH₃)₂Cl–OSiH₃", "ωB97M-V": 7.6, "PBE0-D3(BJ)": 8.4, "r²SCAN-D4": 6.4, "LC-ωPBE-D3(BJ)": 10.5, "CCSD(T)": 10.2, "ωB97M-V in C-PCM": 8.2}, {"member": "SiH(OSiH₃)₂–OSiH₃", "ωB97M-V": 6.8, "PBE0-D3(BJ)": 8.2, "r²SCAN-D4": 5.9, "LC-ωPBE-D3(BJ)": 9.9, "CCSD(T)": 9.2, "ωB97M-V in C-PCM": 6.9}, {"member": "Si(OSiH₃)₂(CH₃)–OSiH₃", "ωB97M-V": 5.2, "PBE0-D3(BJ)": 6.6, "r²SCAN-D4": 4.5, "LC-ωPBE-D3(BJ)": 8.6, "CCSD(T)": 7.1, "ωB97M-V in C-PCM": 5.9}, {"member": "Si(OSiH₃)₂(NH₂)–OSiH₃", "ωB97M-V": 5.1, "PBE0-D3(BJ)": 6.7, "r²SCAN-D4": 4.0, "LC-ωPBE-D3(BJ)": 9.1, "CCSD(T)": 6.8, "ωB97M-V in C-PCM": 4.9}, {"member": "Si(OSiH₃)₂(OCH₃)–OSiH₃", "ωB97M-V": 5.5, "PBE0-D3(BJ)": 6.6, "r²SCAN-D4": 4.6, "LC-ωPBE-D3(BJ)": 8.7, "CCSD(T)": 7.6, "ωB97M-V in C-PCM": 5.8}, {"member": "Si(OPO(OH)₂)(OSiH₃)₂–OSiH₃", "ωB97M-V": 1.2, "PBE0-D3(BJ)": 1.9, "r²SCAN-D4": 0.5, "LC-ωPBE-D3(BJ)": 4.0, "CCSD(T)": 3.5, "ωB97M-V in C-PCM": 1.4}, {"member": "Si(OSiH₃)₂(SiH₃)–OSiH₃", "ωB97M-V": 8.2, "PBE0-D3(BJ)": 9.0, "r²SCAN-D4": 6.1, "LC-ωPBE-D3(BJ)": 11.7, "CCSD(T)": 10.2, "ωB97M-V in C-PCM": 8.4}], "agreement": {"margin": 4.0, "all methods": {"on_each_member's_sign": {"agree": 7, "disagree": 0, "too_close_to_tell": 3}, "on_each_pair's_order": {"agree": 5, "disagree": 0, "too_close_to_tell": 40}}, "PBE0-D3(BJ) against ωB97M-V": {"on_each_member's_sign": {"agree": 8, "disagree": 0, "too_close_to_tell": 2}, "on_each_pair's_order": {"agree": 6, "disagree": 0, "too_close_to_tell": 39}, "mean_difference": 1.08, "mean_absolute_difference_as_percent_of_the_mean_size": 18.8, "mean_absolute_difference_in_changes_between_members_as_percent_of_their_mean_size": null}, "r²SCAN-D4 against ωB97M-V": {"on_each_member's_sign": {"agree": 7, "disagree": 0, "too_close_to_tell": 3}, "on_each_pair's_order": {"agree": 6, "disagree": 0, "too_close_to_tell": 39}, "mean_difference": -0.95, "mean_absolute_difference_as_percent_of_the_mean_size": 16.6, "mean_absolute_difference_in_changes_between_members_as_percent_of_their_mean_size": null}, "LC-ωPBE-D3(BJ) against ωB97M-V": {"on_each_member's_sign": {"agree": 8, "disagree": 0, "too_close_to_tell": 2}, "on_each_pair's_order": {"agree": 6, "disagree": 0, "too_close_to_tell": 39}, "mean_difference": 3.14, "mean_absolute_difference_as_percent_of_the_mean_size": 54.8, "mean_absolute_difference_in_changes_between_members_as_percent_of_their_mean_size": null}, "CCSD(T) against ωB97M-V": {"on_each_member's_sign": {"agree": 8, "disagree": 0, "too_close_to_tell": 2}, "on_each_pair's_order": {"agree": 6, "disagree": 0, "too_close_to_tell": 39}, "mean_difference": 2.04, "mean_absolute_difference_as_percent_of_the_mean_size": 35.6, "mean_absolute_difference_in_changes_between_members_as_percent_of_their_mean_size": null}, "ωB97M-V in C-PCM against ωB97M-V": {"on_each_member's_sign": {"agree": 8, "disagree": 0, "too_close_to_tell": 2}, "on_each_pair's_order": {"agree": 7, "disagree": 0, "too_close_to_tell": 38}, "mean_difference": 0.43, "mean_absolute_difference_as_percent_of_the_mean_size": 8.2, "mean_absolute_difference_in_changes_between_members_as_percent_of_their_mean_size": null}}}]}